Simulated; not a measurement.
{"formula": "BaSr2O3", "space_group": "P-3m1", "property": "point defect", "of": {"defect": "K on Ba's site"}, "method": {"name": "DD-RSH-CAM supercell at one k-point, with the atoms held where r²SCAN left them after a search in PBEsol, and corrected for its size", "program": "VASP 6.6.1, with our DFT code for the band gap and the permittivities, and pydefect 0.10.1 for the correction", "known_error": "Four deep acceptors' levels were 0.4 to 1.2 eV deeper than measured."}, "notes": ["Charges from +1 to −1 were calculated, in a supercell of 54 atoms whose images lie 11.2 Å apart. There, at one mean-value k-point, away from Γ, VASP relaxed ten defect structures with PBEsol, and then, with r²SCAN, the best at each charge that the defect held. A relaxation stops, often at its first step in the second functional, once it is predicted to gain under 4 meV more in the first or 8 meV in the second, and that gain is counted. One that runs out of steps may have up to 50 meV left. The size correction (after Kumagai and Oba) uses a static permittivity of 23 to 25 by axis.", "This K has no valence electron left to give once the defect's charge is −1, so at +1 the further holes are on the host's atoms. Only the nearest neighbours are listed, so longer bonds may be left out.", "In our tests on nine oxides of Zn, Cd or main-group metals, DD-RSH-CAM's gap was always wider than the measured one, by 0.7 eV on average. So this gap may be too wide, and levels may lie nearer one edge or both than is given.", "The remaining notes are on the crystal's structure and ground state.", "The gap in r²SCAN is typically 20 to 30% too narrow, by our tests."], "caution": "Some of these results are doubtful; see the notes after them.", "values": {"host_band_gap_eV": 5.58, "stable_charges": null, "transition_levels": [{"charges": "+1/0", "above_valence_band_eV": null, "below_conduction_band_eV": null}, {"charges": "0/-1", "above_valence_band_eV": null, "below_conduction_band_eV": null}]}, "structure": {"cell": {"a": 3.731, "c": 9.195}, "sites": [["Ba", "1a", 0, 0, 0], ["Sr", "2d", "1/3", "2/3", 0.3404], ["O", "1b", 0, 0, 0.5], ["O", "2d", "1/3", "2/3", 0.8189]], "relaxed_in": "r²SCAN", "starting_structure": "a calculated one from the Open Quantum Materials Database"}, "ground_state": {"method": "r²SCAN", "program": "our DFT code", "energy_above_hull_meV_per_atom": 20, "magnetic_order": "none"}, "notes_on_the_results": {"notes": ["VASP then ran DD-RSH-CAM on three of the defect's structures and on the perfect cell, with the atoms held. Those are the states that were stable in r²SCAN or might become so, and the hybrid hasn't tested any other charge. The valence-band top is the perfect cell's highest level, moved by r²SCAN's step from its k-point to the true top, and the gap of 5.6 eV is DD-RSH-CAM's by our DFT code. DD-RSH-CAM's share of exact exchange falls from 100% at short range to 27% at long range, which is the inverse of the crystal's electronic permittivity, and is half way between at 0.3 Å.", "The study in r²SCAN has these doubts. A hole traps itself beside it by 0.62 eV, and in the perfect crystal by 0.47 eV, so the defect hardly binds it, and the energy and levels at a charge of 0 aren't counted. The hybrid ran only on its structures, so a level beside a charge of 0 isn't settled here either.", "As the Fermi level rises through the gap, the defect's charge seems to go from +1 to 0, then −1. (+1/0) isn't settled, and came out 0.94 eV above the valence-band top and 4.63 eV below the conduction-band bottom. (0/−1) isn't settled, and came out 1.63 eV above the valence-band top and 3.95 eV below the conduction-band bottom.", "Counting from the valence-band top, the study from r²SCAN's energies, in HSE06's gap of 4.2 eV, has (0/−1) at 0.62 eV. That puts (0/−1) 3.54 eV below HSE06's conduction-band bottom. That study's energy at a charge of 0 isn't plain r²SCAN's, whose self-interaction tends to spread a carrier. The trapped hole's energy is taken from its orbital, as calculated in the same structure without that carrier. Not all of that study's levels are settled.", "At a charge of −1, it has 6 O at 2.82 Å, where Ba had 6 O at 2.72 Å. At a charge of 0, with one unpaired electron and 86% of the atoms' spin on one O, it has 6 O at 2.79 to 2.86 Å, where Ba had 6 O at 2.72 Å. At a charge of +1, it has 6 O at 2.49 to 2.99 Å, where Ba had 6 O at 2.72 Å, and lies 0.5 Å off the site, and 2 O atoms have moved 1.1 Å towards the defect's site, and two O have formed a bond of 1.54 Å.", "At a charge of +1, DD-RSH-CAM leaves a force of 1.0 eV/Å, net of any in the perfect cell, on an atom, so that state might gain up to some tenths of an eV by relaxing. With self-interaction taken out, the study in r²SCAN traps a hole 0.62 eV from the valence-band top, at a charge of 0. Methods can differ by half an eV or more on such a carrier, even on one structure.", "No starting structure put a second hole into the first one's distortion, so a state with two may lie lower than any here, which would deepen its level or add one."]}, "run_times": {"this_property": ["Our DFT code, r²SCAN DFPT permittivity and Born charges with their ground state (6 atoms, 72 k-points, further k-points of its own for the field's response): 12 s on 4 vCPUs (Intel Xeon 6975P-C).", "Our DFT code, RPA@r²SCAN dielectric matrix at one q-point with its ground state (6 atoms, 9 k-points, 995 empty bands, 150 eV screening cutoff): 9 s on 16 vCPUs (Intel Xeon).", "Our DFT code, DD-RSH-CAM single point (6 atoms, 50 k-points): 9 s on 16 vCPUs (Intel Xeon).", "Our DFT code, DD-RSH-CAM's screened stand-in single point with band energies (6 atoms, 50 k-points, bands at 1 k-point): 16 s on 16 vCPUs (AMD EPYC).", "Our DFT code, r²SCAN single point (6 atoms, 72 k-points): 3 s on 4 vCPUs (Intel Xeon 6975P-C).", "Our DFT code, HSE06 single point with band energies (6 atoms, 50 k-points, bands at 1 k-point): 14 s on 16 vCPUs (AMD EPYC).", "Our DFT code, r²SCAN single point with band energies (6 atoms, 243 k-points, bands at 4 k-points): 5 s on 4 vCPUs (Intel Xeon 6975P-C).", "Our DFT code, r²SCAN DFPT Γ-point phonons, permittivity and Born charges with their ground state (6 atoms, 72 k-points, further k-points of its own for the field's response): 23 s on 4 vCPUs (Intel Xeon Platinum 8488C).", "pydefect, finite-size charge corrections, 14 runs: 2 to 3 s each on 4 vCPUs, summing to 29 s.", "Its runs, timed or not, include those on the perfect crystal, and the semilocal search for the defect's structures."]}}